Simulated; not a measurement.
{"formula": "YSc2Au4In", "space_group": "R-3m", "property": "electric field gradients and quadrupole couplings", "method": {"name": "r²SCAN", "program": "dft", "known_error": "These runs use's own PAW data, which differ from the ground state's."}, "notes": ["The gradients are for atoms at rest. Vzz is the tensor's principal value of largest size. A coupling is the size of eQVzz/h, for the isotope's tabulated quadrupole moment Q (Stone, IAEA, INDC(NDS)-0833, 2021). A site's number counts its element's sites in the structure's order.", "Spin–orbit coupling is left out, which can move the gradients at and beside Au and In. In our tests it moved some heavy elements' by next to nothing, and Bi's in Bi₂Se₃ by over half."], "caution": "Some of these results are doubtful; see the notes after them.", "structure": {"cell": {"a": 4.755, "c": 25.076}, "sites": [["Y", "3a", 0, 0, 0], ["Sc", "6c", 0, 0, 0.2422], ["Au", "6c", 0, 0, 0.1187], ["Au", "6c", 0, 0, 0.3849], ["In", "3b", 0, 0, 0.5]], "relaxed_in": "r²SCAN", "starting_structure": "a calculated one from the Alexandria database"}, "values": {"sites": {"Y": {"Vzz_1e21_V_per_m2": -5.61, "asymmetry": 0.0}, "Sc": {"Vzz_1e21_V_per_m2": 3.57, "asymmetry": 0.0, "isotope": "45Sc", "quadrupole_coupling_size_MHz": 19.0, "highest_NQR_line_MHz": 4.07}, "Au1": {"Vzz_1e21_V_per_m2": -2.23, "asymmetry": 0.0, "Vzz_axis": "along c (along its bonds to Sc and Y)", "isotope": "197Au", "quadrupole_coupling_size_MHz": 29.4, "highest_NQR_line_MHz": 14.7}, "Au2": {"Vzz_1e21_V_per_m2": -7.58, "asymmetry": 0.0, "Vzz_axis": "along c (towards a neighbouring In)", "isotope": "197Au", "quadrupole_coupling_size_MHz": 100, "highest_NQR_line_MHz": 50.2}, "In": {"Vzz_1e21_V_per_m2": -0.31, "asymmetry": 0.0, "isotope": "115In", "quadrupole_coupling_size_MHz": 5.71, "highest_NQR_line_MHz": 0.952}}}, "ground_state": {"method": "r²SCAN", "program": "dft", "energy_above_hull_meV_per_atom": 96, "magnetic_order": "none"}, "notes_on_the_results": {"notes": ["By Löwdin's projections in the DFT code, Au1's d orbitals hold 9.60 electrons, and dxy + dx²−y² − (dxz + dyz)/2 − dz² is −0.01, with z along the axis of Vzz; Au2's d orbitals hold 9.62 electrons, and dxy + dx²−y² − (dxz + dyz)/2 − dz² is −0.01, with z along the axis of Vzz. These counts move charge from anions to cations, so they compare only between sites with like neighbours, and to about 0.03 electron. A positive imbalance makes Vzz more positive, but uneven p orbitals, which aren't counted, often outweigh it.", "The gradient at Au1 and Au2 is less sure than the known error says. Those of linear gold(I) were 11 to 38% too small, and those of square-planar gold(III) up to 1.9 mm/s off, most of all where the measured one is near zero.", "At Y, Sc and In, a coarser mesh of k-points may change the gradient by up to a quarter, or by 0.04 × 10²¹ V/m² where it is small."]}, "run_times": {"this_property": ["r²SCAN single point with electric field gradients (8 atoms, 2,916 k-points): 1.7 min on 4 vCPUs (Intel Xeon).", "r²SCAN single point with electric field gradients on a coarser k-mesh as a check (8 atoms, 1,323 k-points): 26 s on 4 vCPUs (Intel Xeon).", "r²SCAN single point (8 atoms, 578 k-points): 22 s on 4 vCPUs (AMD EPYC).", "Together these used 9.9 vCPU-minutes."]}}